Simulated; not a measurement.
{"formula": "NbSe3", "space_group": "P2_1/m", "property": "relaxed structure and ground state", "method": {"name": "PBE", "program": "dft", "in_general": "The crystal is relaxed with density functional theory in a plane-wave PAW code, using PBE, a GGA functional, with spin. DFT starts from a learned potential's guess (PET-MAD or PET-OMat) where that lies near the starting structure, and from the starting structure too where the guess goes far. A few collinear magnetic orders are tried wherever a moment survives, and the relaxation keeps the starting symmetry unless such an order lowers it. All this is at 0 K, for perfectly ordered crystals, without zero-point energy, spin–orbit coupling, a Hubbard U or long-range dispersion forces."}, "values": {"volume_Å3_per_atom": 23.74, "density_g_per_cm3": 5.77, "formation_energy_eV_per_atom": -0.684, "band_gap_eV": 0.0, "magnetic_order": "none"}, "structure": {"cell": {"a": 10.83, "b": 3.508, "c": 16.081, "beta": 111.13}, "sites": [["Nb", "2e", 0.0302, 0.25, 0.3846], ["Nb", "2e", 0.345, 0.25, 0.0372], ["Nb", "2e", 0.3742, 0.25, 0.7111], ["Se", "2e", 0.1186, 0.25, 0.5688], ["Se", "2e", 0.4278, 0.25, 0.2197], ["Se", "2e", 0.4581, 0.25, 0.9073], ["Se", "2e", 0.6015, 0.25, 0.4051], ["Se", "2e", 0.7706, 0.25, 0.5786], ["Se", "2e", 0.7826, 0.25, 0.2506], ["Se", "2e", 0.8164, 0.25, 0.0761], ["Se", "2e", 0.8141, 0.25, 0.9261], ["Se", "2e", 0.9449, 0.25, 0.7323]], "relaxed_in": "PBE", "starting_structure": "a measured one from the Crystallography Open Database", "before_relaxation": {"space_group": "P2_1/m", "cell": {"a": 10.009, "b": 3.48, "c": 15.497, "beta": 108.04}, "sites": [["Nb", "2e", 0.0347, 0.25, 0.3815], ["Nb", "2e", 0.3329, 0.25, 0.0387], ["Nb", "2e", 0.3897, 0.25, 0.7059], ["Se", "2e", 0.1244, 0.25, 0.5665], ["Se", "2e", 0.4029, 0.25, 0.2241], ["Se", "2e", 0.4613, 0.25, 0.9054], ["Se", "2e", 0.5775, 0.25, 0.4131], ["Se", "2e", 0.7533, 0.25, 0.5877], ["Se", "2e", 0.7785, 0.25, 0.2512], ["Se", "2e", 0.8312, 0.25, 0.0755], ["Se", "2e", 0.842, 0.25, 0.9246], ["Se", "2e", 0.9355, 0.25, 0.739]]}}, "measured": ["Measured at 145 K: a = 10.009 Å, b = 3.480 Å, c = 15.497 Å and β = 108.04° (Hodeau et al., Journal of Physics C Solid State Physics, 1978; COD 1009037). The relaxed volume is 11.0% larger. In the measured cell, the relaxed fractional coordinates put the farthest atom 0.30 Å from its measured place."], "notes_on_the_results": {"notes": ["Relaxed NbSe₃: space group P2_1/m, 24 atoms in the primitive cell, 23.74 Å³ per atom, 5.77 g/cm³", "Neighbours: Nb1 and Nb2 have 8 Se at 2.65 to 2.78 Å. Nb3 has 8 Se at 2.64 to 2.95 Å. Se1 and Se3 have 4 Nb at 2.65 to 2.95 Å. Se2 and Se6 have 3 Nb at 2.66 to 2.77 Å and 1 Se at 2.90 to 2.96 Å. Se4 and Se5 have 2 Nb at 2.64 to 2.68 Å and 2 Se at 2.51 to 2.90 Å. Se7 has 2 Se at 2.40 and 2.96 Å and 2 Nb at 2.67 Å. Se8 and Se9 have 1 Se at 2.40 to 2.51 Å and 2 Nb at 2.66 to 2.67 Å. The shortest Nb–Nb distance is 3.51 Å.", "The strongest bonds, judged by their lengths, form layers, and the shortest contact between those is Se–Se at 3.86 Å.", "DFT ends in this structure both from the starting structure and from a learned potential's guess.", "Formation energy: −0.684 eV per atom, from bcc Nb (space group Im-3m) and trigonal Se (space group P3_121).", "Magnetism: no moments. No lower state came from starting with parallel spins.", "Band gap (PBE): none, so it is a metal. The density of states at the Fermi level, averaged over about 0.1 eV, is 0.18 per eV per atom."]}, "run_times": {"this_calculation": ["The learned potential PET-MAD, first guess at the structure, which DFT may not use (24 atoms): 16 s on 4 vCPUs (AMD EPYC).", "PBE single point, 3 runs (24 atoms): from 18 s (60 k-points, light settings) to 33 s (24 k-points, spin-polarised) on 4 vCPUs (AMD EPYC), summing to 78 s.", "PBE single point, 2 runs (24 atoms, 60 k-points, spin-polarised, light settings): 11 to 12 s each on 16 vCPUs (AMD EPYC).", "PBE relaxation, 4 runs (24 atoms): from 13 s (30 k-points, 4 steps) to 2.4 min (168 k-points, 6 steps) on 16 vCPUs, summing to 4.7 min.", "PBE single point with band energies (24 atoms, 84 k-points, bands at 134 k-points): 74 s on 16 vCPUs (AMD EPYC).", "Together these used 1.8 vCPU-hours."]}}